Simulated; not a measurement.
{"formula": "RaMgGe", "space_group": "P4/nmm", "property": "optical response and colour of a metal", "method": {"name": "r²SCAN", "program": "dft", "known_error": "In our tests on 21 metals, its reflectance near 633 nm missed the measured one by 4 percentage points in the median, but by 19 to 28 in copper, TiN and AuAl₂, and in an earlier test by 38 in VN."}, "notes": ["The spectrum is that of independent particles, without local fields or spin–orbit coupling. The free electrons' damping isn't calculated, but taken as 0.1 eV. The transitions between bands are smeared by 0.1 eV, and their lifetimes, which would smooth peaks and dips, are left out.", "A reflectance is a flat surface's at normal incidence, and the colour is that of its mirror reflection in daylight. They and ε are means over polarisations. The film is free-standing and has that mean ε, and the sunlight is AM1.5G. The sphere is far smaller than the wavelength, and a value for a range is a mean over photon energy. The dip is the lowest clear local minimum from 390 to 750 nm, and its place is only rough.", "The remaining notes are on the crystal's structure and ground state.", "Nearly all the compounds of Ra from which the hull is built are copies of like elements' compounds, so a missing competing phase is likelier than usual."], "caution": "Some of these results are doubtful; see the notes after them.", "structure": {"origin_choice": 2, "cell": {"a": 4.734, "c": 8.166}, "sites": [["Ra", "2c", 0.25, 0.25, 0.3374], ["Mg", "2a", 0.75, 0.25, 0], ["Ge", "2c", 0.25, 0.25, 0.8036]], "relaxed_in": "r²SCAN", "starting_structure": "a guess, made by putting other elements into another crystal's structure, with its cell estimated from like compounds, by learned potentials and a fit to DFT's volumes"}, "values": {"unscreened_plasma_energy_of_free_electrons_eV": null, "polarisation_of_plasmon_and_onset": "none, as they are those of the mean ε", "lowest_plasmon_eV": null, "interband_onset_eV": null, "reflectance_percent": {"450 nm": 47, "550 nm": 48, "633 nm": 51, "650 nm": 51}, "permittivity_at_633_nm": {"ε1": 13, "ε2": 23}, "dip_in_reflectance": {"wavelength_nm": 440, "reflectance_percent": 47}, "interband_ε2": {"0.5 eV": 5.3, "0.75 eV": 4.4, "1 eV": 4.7, "1.25 eV": 5.9, "1.5 eV": 8.4, "2 eV": 23, "3 eV": 18, "5 eV": 4.9}, "colour_CIELAB": {"L*": 76, "a*": 0, "b*": 1, "C*": 1}, "sunlight_absorbed_by_an_opaque_piece_percent": 54, "daylight_through_a_10_nm_film_percent": 22, "width_of_hyperbolic_range_eV": 0.0, "absorption_of_a_small_sphere_in_water_um2_per_um3": {"400 to 700 nm": 11, "700 to 1350 nm": 1.8}, "mean_interband_ε2_from_800_to_2500_nm": 5.4}, "ground_state": {"method": "r²SCAN", "program": "dft", "energy_above_hull_meV_per_atom": 0, "magnetic_order": "none"}, "notes_on_the_results": {"notes": ["In this method it is a semimetal, whose few free carriers depend on how the Fermi level is smeared. Their plasma energy comes out about 1.1 eV (1.3 across c and 0.7 along c), which is too rough to count as a value, and the plasmon gets none either.", "Up to 8 eV, the mean ε₂ of the transitions between bands has a local peak of 23 at 1.9 eV. It is already over 1 at 0.3 eV, the lowest energy that is looked at, so no onset is given.", "At 633 nm, depending on the polarisation, it reflects 52% across c and 50% along c, a contrast of 2 points.", "The absorption of a small sphere of it in water has no strong, clear peak between 0.5 and 5 eV, but rises to 104 μm² per μm³ by 5 eV. The sphere's plasmon needs ε₁ near −3.5 and a small ε₂.", "From 3.02 eV to 3.36 eV, ε₁ is negative for one polarisation and positive for another, and that is the widest of several such stretches. But to count as hyperbolic it has to be larger in size than ε₂ in both, and no such range is 0.05 eV wide. Within that stretch it comes nearest at 3.11 eV, where ε is 2.4 + 14i across c and −4.3 + 24i along c."]}, "run_times": {"this_property": ["r²SCAN single point with independent-particle optics (6 atoms, 384 k-points, 60 empty bands, k·p interpolation between the k-points): 16 min on 4 vCPUs (Intel Xeon)."]}}